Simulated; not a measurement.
{"formula": "Sc3Pd4Ga", "space_group": "P4/mmm", "property": "optical response and colour of a metal", "method": {"name": "r²SCAN", "program": "dft", "known_error": "In our tests on 21 metals, its reflectance near 633 nm missed the measured one by 4 percentage points in the median, but by 19 to 28 in copper, TiN and AuAl₂, and in an earlier test by 38 in VN."}, "notes": ["The spectrum is that of independent particles, without local fields or spin–orbit coupling. The free electrons' damping isn't calculated, but taken as 0.1 eV. The transitions between bands are smeared by 0.1 eV, and their lifetimes, which would smooth peaks and dips, are left out.", "A reflectance is a flat surface's at normal incidence, and the colour is that of its mirror reflection in daylight. They and ε are means over polarisations. The film is free-standing and has that mean ε, and the sunlight is AM1.5G. The sphere is far smaller than the wavelength, and a value for a range is a mean over photon energy. The dip is the lowest clear local minimum from 390 to 750 nm, and its place is only rough.", "The lowest plasmon is taken as the first energy at which ε₁ rises through zero with an ε₂ under 2, or under 5 if that zero is sharp. The strongest peak of energy loss can lie far higher. Over 8 eV ε₁ often grazes zero, so the plasmon can be many eV wide, and another zero could have counted. Its energy hasn't been tested against measurement."], "values": {"unscreened_plasma_energy_of_free_electrons_eV": 5.27, "least_unscreened_plasma_energy_over_polarisations_eV": 5.03, "polarisation_of_plasmon_and_onset": "along c", "lowest_plasmon_eV": 12.19, "interband_onset_eV": null, "reflectance_percent": {"450 nm": 31, "550 nm": 36, "633 nm": 55, "650 nm": 61}, "permittivity_at_633_nm": {"ε1": -4.3, "ε2": 5.5}, "dip_in_reflectance": {"wavelength_nm": 460, "reflectance_percent": 31}, "interband_ε2": {"0.5 eV": 73, "0.75 eV": 48, "1 eV": 26, "1.25 eV": 17, "1.5 eV": 10, "2 eV": 5.2, "3 eV": 7.3, "5 eV": 13}, "plasmonic_quality_−ε1/ε2_at_633_nm": 0.78, "colour_CIELAB": {"L*": 68, "a*": 11, "b*": 10, "C*": 15}, "sunlight_absorbed_by_an_opaque_piece_percent": 38, "daylight_through_a_10_nm_film_percent": 54, "width_of_hyperbolic_range_eV": 0.0, "absorption_of_a_small_sphere_in_water_um2_per_um3": {"400 to 700 nm": 27, "700 to 1350 nm": 5.2}, "mean_interband_ε2_from_800_to_2500_nm": 32}, "structure": {"cell": {"a": 4.575, "c": 6.47}, "sites": [["Sc", "1a", 0, 0, 0], ["Sc", "1b", 0, 0, 0.5], ["Sc", "1c", 0.5, 0.5, 0], ["Pd", "4i", 0, 0.5, 0.2546], ["Ga", "1d", 0.5, 0.5, 0.5]], "relaxed_in": "r²SCAN", "starting_structure": "a calculated one from the Alexandria database"}, "ground_state": {"method": "r²SCAN", "program": "dft", "energy_above_hull_meV_per_atom": 50, "magnetic_order": "none"}, "notes_on_the_results": {"notes": ["The free electrons' plasma energy is 5.27 eV (5.0 across c and 5.7 along c). The plasmon is given for light polarised along c, where the crystal conducts best. That polarisation's ε₁ first rises through zero at 2.35 eV, but with an ε₂ of 5.5 that is too damped to count as a plasmon. The lowest zero that is sharp, or has little loss, is the plasmon at 12.19 eV.", "Up to 8 eV, the mean ε₂ of the transitions between bands has a local peak of 12 at 4.4 eV. For light polarised along c, the ε₂ of the transitions between bands is already over 1 at 0.3 eV, the lowest energy that is looked at, so no onset is given. A clear window, in which it stays under 1 just above the plasmon, is looked for only where the plasmon lies under 5 eV.", "At 633 nm, depending on the polarisation, it reflects 54% across c and 59% along c, a contrast of 6 points by the unrounded values.", "Between 0.5 and 5 eV, a small sphere of it in water absorbs with its most prominent peak at 2.00 eV, where its cross-section for each volume is 39 μm² per μm³ and ε is −3.7 + 4.5i for the polarisation that absorbs most. The sphere's plasmon needs ε₁ near −3.5 and a small ε₂.", "From 4.84 eV to 4.97 eV, ε₁ is negative for one polarisation and positive for another, and that is the widest of several such stretches. But to count as hyperbolic it has to be larger in size than ε₂ in both, and no such range is 0.05 eV wide. Within that stretch it comes nearest at 4.92 eV, where ε is 0.46 + 12i across c and −0.57 + 13i along c."]}, "run_times": {"this_property": ["r²SCAN single point with independent-particle optics (8 atoms, 490 k-points, 245-point k-mesh for the optics, 138 bands, k·p interpolation between the k-points): 64 s on 4 vCPUs (AMD EPYC)."]}}